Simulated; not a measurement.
{"formula": "Na3PO3S", "space_group": "R3c", "property": "spin–orbit splittings at the band edges", "method": {"name": "r²SCAN with spin–orbit coupling", "program": "dft", "known_error": "In our tests on 11 semiconductors with no atom heavier than tellurium, r²SCAN's split-off energies were typically 5% under the measured ones (in Carrier and Wei, arXiv:cond-mat/0403409), while its gaps are usually too narrow, and its spin splittings have had only one test against measurement (Sakano et al., arXiv:1205.3005)."}, "notes": ["The bands, and so the gap, were made self-consistent with spin–orbit coupling, with no atom moved.", "Coordinates of k are in the reciprocal axes of the conventional cell.", "The remaining notes are on the crystal's structure and ground state.", "The gap in r²SCAN is typically 20 to 30% too narrow, by our tests."], "structure": {"cell": {"a": 8.388, "c": 11.722}, "sites": [["Na", "18b", 0.0032, 0.3151, 0], ["P", "6a", 0, 0, 0.2862], ["O", "18b", 0.0037, 0.1765, 0.8254], ["S", "6a", 0, 0, 0.1075]], "relaxed_in": "r²SCAN", "starting_structure": "a calculated one from the Materials Project"}, "values": {"r²SCAN_gap_without_the_coupling_eV": 4.73, "r²SCAN_gap_with_the_coupling_eV": 4.71, "valence_top_at": "near k = (0.17, 0.17, 0)", "conduction_bottom_at": "Γ", "valence_spin_splitting_meV": 5, "conduction_spin_splitting_meV": 0, "conduction_spin_splitting_coefficient_α_eV_Å": "under 0.05"}, "ground_state": {"method": "r²SCAN", "program": "dft", "energy_above_hull_meV_per_atom": 0, "magnetic_order": "none"}, "notes_on_the_results": {"notes": ["Without the coupling, neither edge is a threefold level that lies clear of the other bands, so no split-off energy is given.", "Spins at the valence edge: the band's two branches lie 5.1 meV apart. The edge is a valley away from the k-points at which time reversal makes them meet, so it has no linear coefficient.", "Spins at the conduction edge: the band's two branches lie within 1 meV of each other. Near Γ they have no splitting that is linear in k, or one with a coefficient under 0.05 eV Å. The fit gives about 0.005, which is too small to be resolved here."]}, "run_times": {"this_property": ["r²SCAN+SOC single point with band energies (16 atoms, 50 k-points, with a search for the band edges over many further k-points): 33 s on 16 vCPUs (Intel Xeon)."]}}